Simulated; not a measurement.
{"formula": "LaIrSiH", "space_group": "P4/nmm", "property": "plasma frequency and Fermi velocity", "method": {"name": "r²SCAN", "program": "The DFT code and BoltzTraP2 26.3.1", "known_error": "In our tests on 28 metals, its plasma frequencies missed the measured ones by 13% in the median and were mostly too high, most of all in the magnets Fe and FeSn, at 1.7 and 2.6 times the measured."}, "notes": ["BoltzTraP2 interpolated the bands from 160 irreducible k-points. The sums over the Fermi surface are at 300 K, without spin–orbit coupling. The plasma frequency is Drude's, unscreened. All electrons are taken to have one mean free path λ, which isn't calculated. Correlations that make electrons heavier are left out."], "structure": {"origin_choice": 2, "cell": {"a": 4.099, "c": 8.049}, "sites": [["La", "2c", 0.25, 0.25, 0.332], ["Ir", "2a", 0.75, 0.25, 0], ["Si", "2c", 0.25, 0.25, 0.8451], ["H", "2b", 0.75, 0.25, 0.5]], "relaxed_in": "r²SCAN", "starting_structure": "a calculated one, made by putting other elements into a structure from the Materials Project or the Crystallography Open Database and relaxing it with the learned potential PET-OMat"}, "values": {"plasma_frequency_eV": 3.43, "rms_fermi_velocity_1e5_m_per_s": 4.34, "resistivity_times_mean_free_path_1e-16_ohm_m2": 19.2, "lowest_plasma_frequency_eV": 3.32, "highest_plasma_frequency_eV": 3.49, "resistivity_times_mean_free_path_along_best_axis_1e-16_ohm_m2": 17.5, "resistivity_times_mean_free_path_along_worst_axis_1e-16_ohm_m2": 23.6}, "ground_state": {"method": "r²SCAN", "program": "dft", "energy_above_hull_meV_per_atom": 0, "magnetic_order": "none"}, "notes_on_the_results": {"notes": ["The plasma frequency is 3.49 eV in the ab plane and 3.32 along c, with a root mean square of 3.43. On their own k-mesh, these sums have 0.41 states per eV and atom at the Fermi level.", "The resistivity times λ is 17.5 × 10⁻¹⁶ Ω m² in the ab plane and 23.6 along c, with a harmonic mean of 19.2."]}, "run_times": {"this_property": ["r²SCAN single point with band energies, 2 runs (8 atoms, 384 k-points): 18 s (bands at 65 k-points) and 36 s (bands at 160 k-points) on 4 vCPUs (Intel Xeon).", "r²SCAN single point with band energies (8 atoms, 384 k-points, bands at 320 k-points): 19 s on 16 vCPUs (Intel Xeon).", "BoltzTraP2, band interpolation and Boltzmann transport, 2 runs (8 atoms, 3 bands): 3 s (65 irreducible k-points) and 4 s (160 irreducible k-points) on 4 vCPUs (AMD EPYC).", "Together these used 9.1 vCPU-minutes."]}}